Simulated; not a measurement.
{"formula": "C10H6O4N4", "space_group": "Fmmm", "property": "Bader charges", "method": {"name": "r²SCAN+rVV10, with Bader's analysis of the density", "program": "our DFT code", "known_error": "In our tests on over 100 crystals, our DFT code's and VASP's mean charges of an element differed by 0.01 e in the median, and by about 0.3 e at most, in perchlorates, where our DFT code's match a calculation with all the electrons."}, "notes": ["Sites are numbered by element in the order of the structure's list, and are given only where an element's atoms differ by 0.05 e or more.", "A Bader charge is not an oxidation state: in a salt it's usually smaller, and in an alloy it also counts how the atoms share the space.", "Our own script averages the atoms' charges, and gives any maximum of the density on a bond between two like atoms of a non-metal or metalloid to those atoms.", "The remaining notes are on the crystal's structure and ground state.", "In a crystal of molecules, the gap in r²SCAN+rVV10 was typically 35 to 45% narrower than by G₀W₀ in our tests."], "structure": {"cell": {"a": 5.846, "b": 8.907, "c": 17.129}, "sites": [["C", "8h", 0, 0.1576, 0], ["C", "16m", 0, 0.0791, 0.07], ["C", "16m", 0, 0.1616, 0.144], ["H", "8h", 0, 0.2792, 0], ["H", "16m", 0, 0.1256, 0.2648], ["O", "16m", 0, 0.1985, 0.3521], ["N", "16m", 0, 0.077, 0.2088]], "relaxed_in": "r²SCAN+rVV10", "starting_structure": "a measured one from the Crystallography Open Database"}, "values": {"mean_charges_e": {"C": 0.61, "H": 0.41, "O": -1.24, "N": -0.91}, "charges_of_unlike_sites_e": {"C1": 0.01, "C2": 0.0, "C3": 1.52, "H1": 0.13, "H2": 0.56}, "mean_basin_volumes_Å3": {"C": 8.1, "H": 3.2, "O": 16.6, "N": 12.1}}, "ground_state": {"method": "r²SCAN+rVV10", "program": "our DFT code", "energy_above_hull_meV_per_atom": 213, "magnetic_order": "none"}, "notes_on_the_results": {"notes": ["The basins leave out 3% of the cell, where the density is under 0.001 electrons per bohr³.", "The remaining notes are on the crystal's structure and ground state.", "Its volume ends 6% smaller than in the measured structure from which it began. The calculation leaves out thermal and zero-point expansion."]}, "run_times": {"this_property": ["Our DFT code, r²SCAN+rVV10 single point with Bader charges (24 atoms, 189 k-points): 12 s on 16 vCPUs (AMD EPYC)."]}}